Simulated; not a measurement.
{"formula": "Ba3VO6", "space_group": "Cmc2_1", "property": "electric field gradients and quadrupole couplings", "method": {"name": "r²SCAN", "program": "dft", "known_error": "In our tests on 74 crystals, none a known magnet or with a U, 83 quadrupole couplings lay typically 10% from the measured ones, but small ones can be far off, and in four salts with nearly degenerate d orbitals Fe's Mössbauer splittings were mostly 1.6 to 3 times too large."}, "notes": ["The gradients are for atoms at rest. Vzz is the tensor's principal value of largest size. A coupling is the size of eQVzz/h, for the isotope's tabulated quadrupole moment Q (Stone, IAEA, INDC(NDS)-0833, 2021). A site's number counts its element's sites in the structure's order.", "The remaining notes are on the crystal's structure and ground state.", "Where the moments lie on non-metals, the gap in r²SCAN can be far narrower than a hybrid functional's.", "r²SCAN can choose the wrong magnetic order, or give one to a crystal that really has none."], "caution": "The crystal's structure or ground state is in some doubt; see the notes after the results.", "structure": {"cell": {"a": 10.477, "b": 13.16, "c": 5.738}, "sites": [["Ba", "4a", 0, 0.107, 0], ["Ba", "8b", 0.1944, 0.3898, 0.0291], ["V", "4a", 0, 0.3044, 0.5707], ["O", "4a", 0, 0.295, 0.2711], ["O", "4a", 0, 0.4274, 0.6685], ["O", "8b", 0.1314, 0.2468, 0.6913], ["O", "8b", 0.1617, 0.0075, 0.267]], "relaxed_in": "r²SCAN", "starting_structure": "a calculated one from the Alexandria database"}, "values": {"sites": {"Ba1": {"Vzz_1e21_V_per_m2": -4.64, "asymmetry": 0.52, "isotope": "137Ba", "quadrupole_coupling_size_MHz": 26.5, "highest_NQR_line_MHz": 13.8}, "Ba2": {"Vzz_1e21_V_per_m2": -17.3, "asymmetry": 0.57, "isotope": "137Ba", "quadrupole_coupling_size_MHz": 98.9, "highest_NQR_line_MHz": 52.0}, "V": {"Vzz_1e21_V_per_m2": -2.87, "asymmetry": 0.17, "Vzz_axis": "towards a neighbouring O", "isotope": "51V", "quadrupole_coupling_size_MHz": 3.61, "highest_NQR_line_MHz": 0.772}, "O1": {"Vzz_1e21_V_per_m2": 1.54, "asymmetry": 0.09, "isotope": "17O", "quadrupole_coupling_size_MHz": 0.951, "highest_NQR_line_MHz": 0.285}, "O2": {"Vzz_1e21_V_per_m2": 0.94, "asymmetry": 0.31, "isotope": "17O", "quadrupole_coupling_size_MHz": 0.584, "highest_NQR_line_MHz": 0.172}, "O3": {"Vzz_1e21_V_per_m2": 1.53, "asymmetry": 0.56, "isotope": "17O", "quadrupole_coupling_size_MHz": 0.947, "highest_NQR_line_MHz": 0.269}, "O4": {"Vzz_1e21_V_per_m2": 13.8, "asymmetry": 0.04, "isotope": "17O", "quadrupole_coupling_size_MHz": 8.56, "highest_NQR_line_MHz": 2.57}}}, "ground_state": {"method": "r²SCAN", "program": "dft", "energy_above_hull_meV_per_atom": 99, "magnetic_order": "ferromagnetic", "kind_of_order_is_decided_in_this_method": false}, "notes_on_the_results": {"notes": ["By Löwdin's projections, V's d orbitals hold 3.31 electrons, and dxy + dx²−y² − (dxz + dyz)/2 − dz² is −0.02, with z along the axis of Vzz. These counts move charge from anions to cations, so they compare only between sites with like neighbours, and to about 0.03 electron. A positive imbalance makes Vzz more positive, but uneven p orbitals, which aren't counted, often outweigh it.", "The gradients are those of the magnetic state, whose order, uneven filling of the orbitals or slight distortion can give a site a gradient or an asymmetry that the structure's symmetry forbids. Where it makes a site's atoms differ, the largest is given. Vzz runs from −2.87 to −2.40 at V, from −4.64 to +3.35 at Ba1, from −17.3 to −10.4 at Ba2, from +1.45 to +1.54 at O1, from +0.81 to +0.94 at O2, from +1.48 to +1.53 at O3 and from +13.3 to +13.8 at O4. An NQR line leaves out the hyperfine field of that order, which would split it.", "The remaining notes are on the crystal's structure and ground state.", "The magnetic order is undecided, since the lowest states are too close to rank with confidence.", "A distortion to a lower symmetry strains the crystal by up to 0.4% and shifts atoms by up to 0.10 Å, which is averaged out in the structure that is given."]}, "run_times": {"this_property": ["r²SCAN single point with electric field gradients (40 atoms, 64 k-points, spin-polarised): 3.1 min on 16 vCPUs (AMD EPYC).", "r²SCAN single point (40 atoms, 64 k-points, spin-polarised): 3.9 min on 16 vCPUs (AMD EPYC).", "Together these used 1.9 vCPU-hours."]}}